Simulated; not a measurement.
{"reaction": "[PtCl₅(H₂O)]⁻ + Cl⁻ ⇌ [PtCl₆]²⁻ + H₂O", "what": "Binding of Cl⁻, to give Pt(IV) with 6 × chloride, at a net charge of −2", "ligand": {"name": "chloride", "as_a_neutral_molecule": "HCl", "SMILES_without_its_movable_protons,_and_with_its_donors_numbered": "[Cl-:1]"}, "about": "An equilibrium in water at 25 °C and infinite dilution, of the sort that decides what wet etches, cleans and polishes dissolve and keep in solution. A complex here has one central atom, and is given in its lowest form found, with whatever number of bound waters that has. Ions and ligands are crossed to fill series, so many of these species would really precipitate, polymerise or react further, or form too slowly to be seen, and none of that is considered.", "series": ["Binding of Cl⁻, to give M(IV) with 6 × chloride, at a net charge of −2", "Binding of L, with a charge of −1, to give Pt(IV) with 6 × L, at a net charge of −2", "Binding of Cl⁻, to give Pt(IV) with n × chloride, at a net charge of +4 − n"], "method": {"solvent": "There are two models of the water, both inside a continuum. The fuller one gives each solute 12 explicit outer waters, beyond any that are bound to its centre. The other has no outer waters. The continuum has no hydrogen bonds, and hydrates small or highly charged ions too weakly, so without outer waters a reaction that neutralises charge is often too favourable by many powers of ten.", "structures": "The learned potential OrbMol-v2, with a cheap continuum and corrections from DFT, searched the number of bound waters, the donors, the protons' places, the shape and the conformation. The lowest forms were then relaxed in B3LYP-D4 by PySCF, in C-PCM water with SMD's radii, with def2-SVP on H to F, def2-TZVP on heavier atoms (less the main groups' f functions), and diffuse functions on N, chalcogens and halogens. They were ranked by their free energy in ωB97M-V, the main method, less 8 kJ/mol for each bound water, which is our estimate of its gain from outer waters. The lowest was given outer waters, as were any close second and any likely form with one or two more bound waters, which may last only among outer ones. The lowest of those was then taken, by that method and the potential's vibrations, or by DFT's own where those were in doubt. It's used in every method. The model with no outer waters uses the form from which that cluster was begun, which needn't be its own lowest. Except under its clusters, a species is described below as it is with no outer waters.", "outer_waters": "The learned potential searched about 250 arrangements of the outer waters on that form, and B3LYP-D4 relaxed the whole of the likeliest cluster in which the solute keeps its protons and ligands. Its vibrations are from one-sided differences of DFT's forces, less the potential's estimate of their anharmonic error. A solute X has the chemical potential of X(H₂O)₁₂, less that of (H₂O)₁₂ at a twelfth of the liquid's concentration. One minimum so stands for the liquid's many arrangements. Bound waters may come off as it relaxes, which leaves more than 12 outer ones, and those further ones are subtracted at water's own chemical potential. The solute's conformation isn't searched again among the waters, so it may keep an inner hydrogen bond that they would really open. A free ligand, or an ion with only water's ligands, usually has the mean of two or three independent searches. Any CCSD(T) value with outer waters is ωB97M-V's, plus what CCSD(T) changes in the reaction without them, in which each proton is for this counted as H₃O⁺ less H₂O. There is none if a species has another form among the waters.", "free_energies": "All methods share the terms for nuclear motion: a rigid rotor with B3LYP-D4's unscaled harmonic vibrations, from differences of its forces, with Grimme's free-rotor entropy for modes under about 100 cm⁻¹. Small imaginary wavenumbers, which waters' nearly free turns often give, count as real. The terms include the spin's multiplicity and the symmetry number, which for a complex and its clusters is that of its donors on the nearest ideal polyhedron, halved if it's chiral and its ligand isn't. A linear complex has the whole molecule's, if that is larger. Other forms, conformers and orbital degeneracy aren't counted. Solutes are at 1 mol/L, and water is the pure liquid.", "stand_ins": "So it searched again, with a closed-shell element standing in for the centre, for the forms and outer waters of [PtCl₅(H₂O)]⁻, and for the forms and outer waters of [PtCl₆]²⁻. DFT relaxed both results with the real element, and the second was taken if it was clearly lower or a new form.", "energies": "Final energies are single points by PySCF, in the def2-TZVPD basis with density fitting, in SMD's continuum of water at 25 °C, with SMD18's radii for Br and I and at least 2 Å for each metal. Elements past Kr have def2's scalar-relativistic core potentials, and there is no other relativity, no spin–orbit coupling and no counterpoise correction. The second continuum is C-PCM, with 1.2 times the van der Waals radii (1.32 Å for H, and at least 2.4 Å for metals) and no surface tensions. The values in a vacuum are on the same structures. There most ions with two or more negative charges don't bind their last electrons, which only the basis holds in. CCSD(T) is a composite estimate of its basis limit in a vacuum, with ωB97M-V's solvation energy added: Hartree–Fock in quadruple zeta, MP2's correlation extrapolated from triple and quadruple zeta (both by PySCF), and Psi4's DLPNO-CCSD(T) less its local MP2 in triple zeta, with its normal cut-offs, but for a tight one on pairs and looser ones on triples. The bases are jun-cc-pV(n+d)Z for H, B to F and Al to Cl, cc-pwCVnZ for the d block, and aug-cc-pwCVnZ less its highest diffuse shell for the heavier p block, with core potentials from Cu on. The d block's outer cores and the heavier p block's d shells are correlated, and other cores are frozen. On 14 small reactions of ours, the local approximation was 0.014 eV (0.6% of their mean size) from canonical CCSD(T) on average, and at most 0.04 eV (3%), and bound every complex a little too weakly.", "water": "With outer waters, a water molecule's chemical potential is the step from (H₂O)₁₂ to (H₂O)₁₃, by the means of about 16 searches of each. Without them, it's that of one molecule in the continuum, at 55.34 mol/L.", "properties": "Charges, spins and Wiberg's bond orders are of ωB97M-V's orbitals in SMD, in intrinsic atomic orbitals that are built on the free atoms' Hartree–Fock orbitals. The frontier levels are that calculation's too, where the lowest empty one is often a diffuse state, and the dipole is about the centre of mass.", "tests": "Of 464 species that were searched again with twice the starts, 13 came out over 14 kJ/mol lower with outer waters, which is 2.5 powers of ten in a constant, and 13 as much higher. The largest fall was 25 kJ/mol. Of 925 searches of outer waters on ions that had several, 1 ended over 25 kJ/mol above their middle one, or the lower of two. Such a stray is left out, but wouldn't be noticed in a complex with a ligand, which nearly always has only one. In 189 reactions with no outer waters, ωB97M-V/def2-QZVPPD was 2.9 kJ/mol from the main method on average (4.2% of their free energies' mean size). In 189 reactions with no outer waters, ωB97M-V by Psi4 was 0.9 kJ/mol from the main method on average (1.3% of their free energies' mean size).", "runs": "The runs below include those on rival forms, whose warnings needn't apply to the forms that are used."}, "results": [{"model": "with 12 outer waters", "equation": "[PtCl₅(H₂O)]⁻ + Cl⁻ ⇌ [PtCl₆]²⁻ + H₂O", "known_error": "Against 553 binding constants that were measured, or follow from measured constants, ωB97M-V's values with 12 outer waters were 2.5 powers of ten off on average (50% of their mean size), with a mean error of +1.8. The other methods' average misses were: PBE0-D3(BJ) 3.3, r²SCAN-D4 2.9, CCSD(T) 2.5 (on 131). Between like-charged cases that differ only in the ion or the ligand, the 2741 changes were off by 67% of their measured mean size, and 92% of the 1754 of a power of ten or more had the right sign. Within one oxidation state, the 2708 changes were off by 67% of their measured mean size, and 92% of the 1736 of a power of ten or more had the right sign. The check of ωB97M-V, whose marks were 2 powers of ten, 50% and 85%, was missed. For the 270 with a ligand that we class, like this one, as binding by one donor, the mean error was +0.3, with a standard deviation of 1.9. For the 12 with this case's charges, the mean error was −0.8, with a standard deviation of 2.0. For the 39 with this ligand, the mean error was −1.0, with a standard deviation of 2.0. Too few have this ion to give an error for those.", "scatter": "Independent searches of one solute's outer waters scatter by about 6 kJ/mol, which here is a standard deviation of about 1.5 in the value.", "log₁₀ K of binding": {"ωB97M-V": 0.4, "PBE0-D3(BJ)": -0.7, "r²SCAN-D4": -1.6, "CCSD(T)": 1.9}, "agreement": "The 4 methods differ in sign, and span 3.5. They share the structures and the model of the water, whose errors aren't in that spread."}, {"model": "with no outer waters", "equation": "[PtCl₅(H₂O)]⁻ + Cl⁻ ⇌ [PtCl₆]²⁻ + H₂O", "known_error": "Against 553 binding constants that were measured, or follow from measured constants, ωB97M-V's values with no outer waters were 9.3 powers of ten off on average (185% of their mean size), with a mean error of +9.3. The other methods' average misses were: PBE0-D3(BJ) 10.0, r²SCAN-D4 10.1, LC-ωPBE-D3(BJ) 10.4, CCSD(T) 9.1 (on 188). Between like-charged cases that differ only in the ion or the ligand, the 2741 changes were off by 121% of their measured mean size, and 93% of the 1754 of a power of ten or more had the right sign. Within one oxidation state, the 2708 changes were off by 120% of their measured mean size, and 93% of the 1736 of a power of ten or more had the right sign. The check of ωB97M-V, whose marks were 2 powers of ten, 50% and 85%, was missed. For the 270 with a ligand that we class, like this one, as binding by one donor, the mean error was +6.9, with a standard deviation of 5.1. For the 12 with this case's charges, the mean error was +3.5, with a standard deviation of 5.4. For the 39 with this ligand, the mean error was +8.3, with a standard deviation of 4.2. Too few have this ion to give an error for those.", "log₁₀ K of binding": {"ωB97M-V": 8.8, "PBE0-D3(BJ)": 9.3, "r²SCAN-D4": 9.0, "LC-ωPBE-D3(BJ)": 8.8, "CCSD(T)": 10.3}, "agreement": "The 5 methods agree in sign, and span 1.5, or 17% of ωB97M-V's value. They share the structures and the model of the water, whose errors aren't in that spread.", "in_another_continuum": {"ωB97M-V in C-PCM": 8.3}}], "free_energy's_parts_kJ_per_mol": {"ωB97M-V energy in a vacuum": 159.1, "ωB97M-V SMD solvation": -206.8, "B3LYP-D4 nuclear motion, with spin and symmetry": -2.7, "total with no outer waters": -50.4, "ωB97M-V change to the model with outer waters": 48.3, "total with 12 outer waters": -2.1}, "species": [{"species": "[PtCl₅(H₂O)]⁻", "spin": "singlet", "spins_tried": ["singlet"], "coordination_number": 6, "shape": "octahedral", "opposite_each_other": ["Cl and Cl", "Cl and Cl", "Cl and H₂O"], "bonds_to_the_centre": [{"donor": "Cl", "B3LYP-D4_lengths_Å": [2.301, 2.361, 2.362, 2.365, 2.365], "ωB97M-V_bond_orders": [0.64, 0.48, 0.48, 0.47, 0.47]}, {"donor": "H₂O", "B3LYP-D4_lengths_Å": [2.124], "ωB97M-V_bond_orders": [0.26]}], "ωB97M-V_charges_e": {"Pt": 1.24, "Cl, on average": -0.49, "H₂O": 0.21}, "most_positive_proton": {"on": "O", "ωB97M-V_charge_e": 0.445, "B3LYP-D4_bond_length_Å": 0.977}, "ωB97M-V_levels_eV": {"highest filled": -9.88, "lowest empty": -1.309}, "ωB97M-V_dipole_D": 7.73, "ωB97M-V_SMD_solvation_energy_kJ_per_mol": -230.9, "CCSD_T1_diagnostic": 0.0157, "B3LYP-D4_zero_point_energy_kJ_per_mol": 83.6, "symmetry_number": 4, "searched": {"relaxations by the learned potential": 704, "constitutions ranked by DFT": 13, "forms that DFT began to relax": 10}, "its_clusters_with_outer_waters": [{"hydrogen_bonds_given_to_the_outer_waters": 2, "hydrogen_bonds_taken_from_them": 5, "ωB97M-V_charge_on_them_e": 0.02, "B3LYP-D4_bonds_to_the_centre_Å": {"Cl": [2.325, 2.351, 2.357, 2.369, 2.381], "H₂O": [2.077]}, "ωB97M-V_chemical_potential_less_that_with_no_outer_waters_kJ_per_mol": -9.3}]}, {"species": "Cl⁻", "spin": "singlet", "ωB97M-V_most_negative_donor's_charge_e": -1.0, "ωB97M-V_levels_eV": {"highest filled": -8.9, "lowest empty": 2.17}, "ωB97M-V_dipole_D": 0.0, "ωB97M-V_SMD_solvation_energy_kJ_per_mol": -269.7, "CCSD_T1_diagnostic": 0.0066, "B3LYP-D4_zero_point_energy_kJ_per_mol": 0.0, "symmetry_number": 1, "its_clusters_with_outer_waters": [{"hydrogen_bonds_given_to_the_outer_waters": 0, "hydrogen_bonds_taken_from_them": 4, "ωB97M-V_charge_on_them_e": -0.25, "ωB97M-V_chemical_potential_less_that_with_no_outer_waters_kJ_per_mol": -32.2}, {"hydrogen_bonds_given_to_the_outer_waters": 0, "hydrogen_bonds_taken_from_them": 4, "ωB97M-V_charge_on_them_e": -0.27, "ωB97M-V_chemical_potential_less_that_with_no_outer_waters_kJ_per_mol": -30.5}, {"hydrogen_bonds_given_to_the_outer_waters": 0, "hydrogen_bonds_taken_from_them": 4, "ωB97M-V_charge_on_them_e": -0.26, "ωB97M-V_chemical_potential_less_that_with_no_outer_waters_kJ_per_mol": -31.9}]}, {"species": "[PtCl₆]²⁻", "spin": "singlet", "spins_tried": ["singlet"], "coordination_number": 6, "shape": "octahedral", "bonds_to_the_centre": [{"donor": "Cl", "B3LYP-D4_lengths_Å": [2.373, 2.373, 2.373, 2.373, 2.373, 2.373], "ωB97M-V_bond_orders": [0.47, 0.47, 0.47, 0.47, 0.47, 0.47]}], "ωB97M-V_charges_e": {"Pt": 1.17, "Cl, on average": -0.53}, "ωB97M-V_levels_eV": {"highest filled": -9.54, "lowest empty": -0.941}, "ωB97M-V_dipole_D": 0.0, "ωB97M-V_SMD_solvation_energy_kJ_per_mol": -676.6, "CCSD_T1_diagnostic": 0.0156, "B3LYP-D4_zero_point_energy_kJ_per_mol": 18.6, "B3LYP-D4_symmetric_stretch_of_the_bonds_to_the_centre_cm⁻¹": 315, "symmetry_number": 24, "searched": {"relaxations by the learned potential": 704, "constitutions ranked by DFT": 4, "forms that DFT began to relax": 4}, "B3LYP-D4_harmonic_wavenumbers_cm⁻¹": "124 126 128 142 143 144 165 166 167 293 294 298 298 299 315", "B3LYP-D4_atoms_Å": "Pt 0.000 0.000 0.000; Cl 1.568 -1.677 0.598; Cl -1.568 1.678 -0.597; Cl -1.773 -1.554 0.276; Cl -0.195 0.632 2.279; Cl 0.195 -0.631 -2.279; Cl 1.773 1.554 -0.276", "its_clusters_with_outer_waters": [{"hydrogen_bonds_given_to_the_outer_waters": 0, "hydrogen_bonds_taken_from_them": 6, "ωB97M-V_charge_on_them_e": -0.27, "B3LYP-D4_bonds_to_the_centre_Å": {"Cl": [2.36, 2.367, 2.368, 2.368, 2.368, 2.369]}, "ωB97M-V_chemical_potential_less_that_with_no_outer_waters_kJ_per_mol": -1.6}], "the_first_cluster's_B3LYP-D4_atoms_Å": "Pt 0.000 0.000 0.000; Cl 1.300 -1.964 -0.238; Cl -1.313 1.956 0.256; Cl -1.927 -1.347 0.203; Cl 0.337 -0.108 2.341; Cl -0.327 0.092 -2.343; Cl 1.948 1.327 -0.225; O -5.278 -0.490 0.142; H -4.544 -0.894 -0.347; H -4.823 0.038 0.843; O 2.601 0.570 -5.869; H 2.565 0.019 -5.049; H 1.738 0.439 -6.289; O -0.870 -4.392 -0.739; H -1.768 -4.426 -0.317; H -0.485 -3.549 -0.432; O -3.297 -4.565 0.525; H -3.123 -4.178 1.418; H -3.958 -3.982 0.122; O 0.066 -3.506 2.832; H 0.336 -4.261 2.255; H 0.313 -2.701 2.345; O -3.908 0.985 2.046; H -3.153 1.277 1.500; H -3.508 0.312 2.651; O -0.980 -3.054 -3.211; H -0.902 -2.140 -2.881; H -1.025 -3.603 -2.395; O 0.669 -5.653 1.188; H 0.109 -5.349 0.434; H 0.239 -6.458 1.514; O 1.565 -3.443 -4.166; H 0.627 -3.346 -3.862; H 1.506 -3.584 -5.123; O -2.586 -0.809 3.678; H -2.718 -1.757 3.445; H -1.713 -0.601 3.294; O 2.559 -0.938 -3.564; H 2.249 -1.848 -3.796; H 1.833 -0.578 -3.023; O -2.636 -3.528 2.991; H -1.641 -3.559 2.953; H -2.883 -4.104 3.730"}], "run_times": ["a search by a learned potential (OrbMol-v2, with a cheap continuum), with single points by B3LYP-D4 in C-PCM water in PySCF, 3 runs (3 to 12 atoms): 18 to 66 s each on 8 vCPUs (AMD EPYC).", "relaxation of the likeliest forms by B3LYP-D4 in C-PCM water, in PySCF, 4 runs (7 to 9 atoms): 54 to 268 s each on 8 vCPUs (AMD EPYC).", "a search by a learned potential (OrbMol-v2, with a cheap continuum), with single points and forces by B3LYP-D4 in C-PCM water in PySCF, 2 runs (7 to 12 atoms): 65 to 199 s each on 8 vCPUs (AMD EPYC, Intel Xeon).", "a search by a learned potential (OrbMol-v2, with a cheap continuum and a closed-shell stand-in for the centre), with single points and forces by B3LYP-D4 in C-PCM water in PySCF, 4 runs (7 to 9 atoms): 61 to 198 s each on 8 vCPUs (AMD EPYC).", "relaxation of the likeliest forms by B3LYP-D4 in C-PCM water, in PySCF (3 atoms): 17 s on 4 vCPUs (AMD EPYC).", "vibrations by B3LYP-D4 in C-PCM water, in PySCF (3 atoms): 5 s on 4 vCPUs (AMD EPYC).", "def2-TZVPD single points in PySCF, in four functionals in SMD water, and in ωB97M-V also in C-PCM and a vacuum, 5 runs (1 to 9 atoms): 9 to 273 s each on 4 vCPUs (AMD EPYC).", "vibrations by B3LYP-D4 in C-PCM water, in PySCF, 2 runs (7 to 9 atoms): 84 to 89 s each on 16 vCPUs (AMD EPYC, Intel Xeon).", "a search of outer waters by a learned potential (OrbMol-v2, with a cheap continuum), 5 runs (37 to 45 atoms): 419 to 697 s each on 32 vCPUs (AMD EPYC).", "relaxation with outer waters by B3LYP-D4 in C-PCM water, in PySCF, 7 runs (37 to 45 atoms): 310 to 1,774 s each on 16 vCPUs (AMD EPYC, Intel Xeon).", "a search of outer waters by a learned potential (OrbMol-v2, with a cheap continuum), with a closed-shell stand-in for the centre, 2 runs (43 to 45 atoms): 533 to 715 s each on 32 vCPUs (AMD EPYC, Intel Xeon).", "vibrations with outer waters by B3LYP-D4 in C-PCM water, in PySCF, 7 runs (37 to 45 atoms): 642 to 1,752 s each on 32 vCPUs (AMD EPYC, Intel Xeon).", "def2-TZVPD single points in PySCF, in three functionals in SMD water, 2 runs (43 to 45 atoms): 1,189 to 1,308 s each on 16 vCPUs (AMD EPYC, Intel Xeon).", "single point by B3LYP-D4 in C-PCM water, in PySCF (1 atoms): 11 s on 4 vCPUs (AMD EPYC).", "def2-TZVPD single points in PySCF, in three functionals in SMD water, 3 runs (37 atoms): 535 to 639 s each on 8 vCPUs (AMD EPYC, Intel Xeon)."]}